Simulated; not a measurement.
{"formula": "Ba2Pd3AuSb4", "space_group": "P-4m2", "property": "surface energy and work function", "of": {"face": "(0 0 1)", "terminations": ["half a plane of Ba, with Sb at 1.23 Å beneath it as cut", "half a plane of Ba, with Pd at 1.46 Å beneath it as cut"]}, "method": {"name": "r²SCAN+rVV10 on a slab", "program": "dft", "known_error": "In our r²SCAN tests, work functions were 0.2 eV too low on average and up to 0.7 (37 faces of 16 crystals), and five elements' mean surface energies within 21% of measurement; compounds' are untested."}, "notes": ["The surface stress is rough: in our test on one face of a metal, it went from 0.8 to 1.9 N/m with the mesh and the thickness.", "The cut leaves half of one plane on each side, and a face that ends in a whole plane can have very different values.", "The cut breaks 17.6 Ba–Sb (3.59 to 3.64 Å), 13.2 Ba–Pd (3.56 to 3.68 Å), 4.4 Ba–Au (3.56 Å) and 4.4 Pd–Sb (2.69 Å) bonds per nm², for the two new faces together.", "The slab's two sides differ, so its energy and stress are their means, and any pair of numbers is in the order of the terminations.", "The slab is bare and stoichiometric. A learned potential (PET-OMat) chose its cut and starting positions, from which r²SCAN+rVV10 relaxed it, with its middle held. A reconstruction may have been missed, and no other thickness was tried.", "The values leave out spin–orbit coupling."], "values": {"mean_surface_energy_J_per_m2": 1.1, "work_function_eV": [2.27, 1.73], "mean_tensile_surface_stress_averaged_over_directions_N_per_m": -0.2, "outer_atoms_move_out_from_slab_middle_A": [{"Ba": -0.26}, {"Ba": -0.3}]}, "structure": {"cell": {"a": 4.773, "c": 10.787}, "sites": [["Ba", "2g", 0, 0.5, 0.2452], ["Pd", "1a", 0, 0, 0], ["Pd", "2g", 0, 0.5, 0.6197], ["Au", "1b", 0.5, 0.5, 0], ["Sb", "1c", 0.5, 0.5, 0.5], ["Sb", "1d", 0, 0, 0.5], ["Sb", "2g", 0, 0.5, 0.869]], "relaxed_in": "r²SCAN+rVV10", "starting_structure": "a calculated one from the Alexandria database", "slab": {"atoms": 20, "thickness_A": 10.8, "surface_cell": {"a": 6.75, "b": 6.75, "gamma": 90.0}}}, "ground_state": {"method": "r²SCAN+rVV10", "program": "dft", "energy_above_hull_meV_per_atom": 10, "magnetic_order": "none"}, "notes_on_the_results": {"notes": ["Another cut of this face gives 1.03 J/m², as the mean of its two sides."]}, "run_times": {"this_property": ["The learned potential PET-OMat, first guess at the structure, which DFT may not use (10 atoms): 11 s on 4 vCPUs (AMD EPYC).", "The learned potential PET-OMat, screening and relaxations of candidate slabs, 3 runs (at most 112 atoms): from 26 s (1 face) to 4.5 min (13 faces) on 16 vCPUs (AMD EPYC), summing to 5.7 min.", "r²SCAN+rVV10 relaxation in a fixed cell, 4 runs (cell with vacuum): from 36 s (10 atoms, 64 k-points, 4 steps) to 4.0 min (40 atoms, 18 k-points, 7 steps) on 16 vCPUs (Intel Xeon), summing to 7.4 min.", "r²SCAN+rVV10 single point, 8 runs: from 27 s (20 atoms, 448 k-points) to 3.4 min (40 atoms, 40 k-points, cell with vacuum) on 16 vCPUs, summing to 9.0 min.", "Together these used 5.9 vCPU-hours.", "These runs were for 4 cuts of its faces together."]}}